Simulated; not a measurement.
{"material": "amorphous Sb₁₆Se₈₄", "family": "selector and phase-change alloys", "design": {"base": "Se", "second": "Sb", "second_percent": 16, "third": null, "third_percent": 0, "fourth": null, "fourth_percent": 0}, "nominal_atomic_percent": {"Sb": 16.0, "Se": 84.0}, "method": "One cell of this glass. A learned potential (a NEP) made a melt of about 100 atoms at 1400 K. The DFT code then cooled it on r²SCAN+rVV10's own forces, from 1200 to 300 K at 14 K/ps under 0.3 GPa, at Γ, with large-core PAW datasets, a cutoff of 300 eV, a smearing of 0.15 eV, steps of 10 fs and a loose convergence of the electrons. It then relaxed the atoms and the volume at 0 K, with its usual datasets. One cell's values scatter about the glass's. The load was chosen to bring six trial glasses near their measured densities when a learned potential cooled them. So fast a quench leaves more disorder than a real glass has, and the composition may really crystallise or unmix. The DFT code calculated the cells in r²SCAN+rVV10 at Γ, without spin. A cell counts as relaxed if no force is over 0.15 eV/Å. A learned potential proposes how the ions follow a strain or a field, and directions in which it slides are pinned. That can leave one cell's modulus a fifth too high. The moduli are Voigt's averages, an upper bound. Neighbours are counted within 0.4 Å of the sum of their covalent radii but not across four-membered rings, and their means are over the atoms. The mean bond length averages each kind of bond's median. The formation energy is from the elements' crystals, in the same build and at the same cutoff but on their own k-meshes, with no correction. The electrons' responses are plain r²SCAN's. ε∞ and the Born charges are by perturbation theory, on a shifted 2×2×2 mesh. The spectrum is the DFT code's, of independent electrons on a 2×2×2 mesh, with the empty bands raised by HSE06's shift. Tauc's line is fitted where α is 100,000 to 400,000 per cm. The index is at 1550 nm, from that spectrum alone. The index leaves out the defects' absorption, below the Tauc gap or under 0.25 eV in r²SCAN. From that cut up to the foot of the range of Tauc's fit, or to 0.2 eV above the cut if that is higher, ε₂ is capped by a curve of Tauc's form, (1 − cut/E)², which is scaled to meet the spectrum there, so that ε₂ falls to zero with no step. That shape is a choice. The cut, and the share of ε₂ that the cap keeps, are the whole glass's. A nearly gapless cell's index can be a fifth from the others'. In plain r²SCAN this cell's gap is 1.22 eV at Γ, but 1.11 eV on the spectrum's mesh, so a gap at Γ overstates its band gap.", "check_against_measurements": "None of these values has been checked against measurements.", "atoms_in_the_cell": {"Sb": 16, "Se": 84}, "density_g_per_cm3": 4.599, "youngs_modulus_gpa": null, "mean_coordination": 2.2, "mean_bond_length_angstrom": 2.477, "formation_energy_ev_per_atom": -0.021, "static_dielectric_constant": 12.819, "refractive_index": 2.821, "tauc_gap_ev": 1.462, "bulk_modulus_gpa": null, "shear_modulus_gpa": null, "electronic_dielectric_constant": 8.197, "hse06_gap_between_levels_at_gamma_ev": 1.735, "failures": [], "structure_relaxed_by_dft": {"cubic_cell_side_angstrom": 14.579, "positions_angstrom": {"Sb": [[7.36, 8.102, 2.254], [5.958, 2.845, 13.359], [2.415, 9.994, 4.685], [14.256, 6.956, 1.086], [2.156, 2.395, 11.904], [5.542, 2.693, 5.742], [10.626, 3.891, 8.082], [7.626, 13.91, 7.787], [8.953, 5.655, 13.718], [10.567, 5.996, 2.729], [14.351, 11.322, 2.259], [13.495, 5.574, 4.762], [4.191, 14.253, 0.477], [5.14, 2.579, 9.674], [0.866, 7.985, 7.497], [4.712, 6.762, 5.898]], "Se": [[10.331, 8.897, 8.056], [2.203, 4.37, 3.167], [11.456, 12.771, 5.141], [8.875, 0.941, 14.085], [12.908, 9.979, 0.487], [6.098, 8.957, 9.485], [2.255, 4.925, 8.716], [8.506, 4.095, 1.189], [5.038, 0.484, 12.725], [0.906, 4.194, 10.437], [5.358, 11.126, 1.778], [11.005, 1.358, 7.494], [9.098, 7.036, 7.542], [12.912, 5.623, 12.265], [7.29, 9.963, 6.296], [7.882, 8.128, 10.791], [12.434, 11.29, 8.645], [10.929, 10.62, 1.597], [14.502, 4.503, 2.297], [6.322, 11.284, 12.588], [0.591, 1.717, 7.717], [3.497, 9.156, 13.311], [12.266, 5.582, 14.529], [11.273, 4.268, 4.746], [0.077, 3.113, 13.368], [5.973, 6.08, 1.248], [3.129, 3.572, 1.18], [11.479, 7.151, 11.16], [9.595, 11.557, 11.483], [12.537, 1.834, 10.538], [3.227, 13.697, 5.584], [12.28, 9.28, 11.7], [13.819, 10.031, 10.073], [6.439, 6.344, 13.534], [7.276, 2.893, 11.111], [13.754, 2.288, 5.912], [0.323, 11.896, 12.98], [2.418, 12.353, 11.998], [11.498, 12.814, 11.851], [3.027, 7.146, 14.505], [6.961, 10.483, 0.159], [6.013, 4.171, 7.809], [8.048, 2.383, 5.17], [4.762, 12.168, 6.328], [8.187, 10.986, 4.301], [7.842, 14.361, 1.301], [10.209, 2.54, 0.589], [8.323, 6.143, 9.688], [6.561, 12.405, 3.385], [13.816, 13.262, 5.742], [2.799, 8.697, 11.146], [5.317, 0.319, 8.443], [10.893, 14.557, 3.823], [12.267, 13.416, 9.684], [14.383, 0.476, 4.456], [1.702, 9.587, 2.203], [0.03, 9.934, 6.016], [3.522, 10.917, 8.132], [9.499, 7.765, 0.523], [12.445, 7.673, 3.603], [8.702, 10.74, 7.981], [9.11, 1.093, 8.958], [2.48, 12.475, 3.658], [0.999, 6.568, 13.437], [3.843, 4.2, 12.56], [13.204, 1.378, 12.72], [7.705, 13.026, 11.885], [5.898, 1.012, 1.911], [2.265, 1.356, 0.969], [5.192, 8.529, 4.144], [7.875, 0.048, 5.303], [1.986, 13.691, 10.139], [12.947, 6.951, 7.278], [10.688, 3.345, 10.679], [2.519, 2.906, 7.36], [0.487, 13.107, 0.425], [1.562, 12.064, 8.426], [12.043, 14.115, 1.809], [4.399, 7.412, 10.004], [8.602, 6.846, 4.152], [2.066, 6.96, 5.404], [5.152, 4.813, 4.245], [13.143, 4.777, 8.239], [10.549, 12.719, 0.626]]}}, "notes_on_the_results": {"why_null": "Values of youngs_modulus_gpa, bulk_modulus_gpa and shear_modulus_gpa that aren't known to be sound are left out."}, "run_times": ["melt and quench on a learned NEP in LAMMPS, and an anneal on PET-MAD-S 1.6, of which only 4 hot melts are used here, 6 runs (100 atoms): 1,020 to 1,076 s each on 4 vCPUs (AMD EPYC).", "r²SCAN+rVV10 dynamics in the DFT code, for one of a quench's four stages, 16 runs (100 atoms): 153 to 229 s each on one H200.", "r²SCAN+rVV10 relaxation, 4 runs (100 atoms): 90 to 277 s each on 8 vCPUs (AMD EPYC).", "r²SCAN optical spectrum and HSE06 levels in the DFT code, 4 runs (100 atoms): 179 to 197 s each on 16 vCPUs (AMD EPYC).", "r²SCAN+rVV10 elastic constants in the DFT code, with the ions' moves proposed by the learned potential PET-MAD-S 1.6, 4 runs (100 atoms): 217 to 508 s each on 16 vCPUs (AMD EPYC, Intel Xeon).", "r²SCAN response to a field in the DFT code, 4 runs (100 atoms): 394 to 885 s each on 16 vCPUs (AMD EPYC, Intel Xeon).", "r²SCAN+rVV10 force constants in the DFT code, along moves proposed by the learned potential PET-MAD-S 1.6, 4 runs (100 atoms): 143 to 340 s each on 16 vCPUs (AMD EPYC, Intel Xeon)."]}